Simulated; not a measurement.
{"what": "The passage of one Mg atom through monolayer 1H-NbS₂ with two S vacancies, one in each face and as close as they can be.", "series": ["Metals through monolayer 1H-NbS₂ with two S vacancies, one in each face and as close as they can be (the metal changes)", "Mg through openings in monolayer 1H-NbS₂ (the opening changes)", "Mg through sheets with two chalcogen vacancies, one in each face and as close as they can be (the sheet changes)"], "method": "Plane-wave PAW DFT in our DFT code, with a smooth cutoff about 330 eV, Gaussian smearing of 0.1 eV, a dipole correction and a search for lower electronic states at each minimum and top. Structures, and every value that names no other method, are from rev-vdW-DF2 on a shifted 2×2 k-mesh, at its own lattice constant. The values of r²SCAN+rVV10, RPBE are single points at those structures, and not their own minima or saddles. RPBE has no dispersion. In our tests r²SCAN+rVV10 made cells of this sheet magnetic with no guest, which is probably false and makes that method's values noisy. Each value under energies includes the change that rev-vdW-DF2 gave on a shifted 4×4 k-mesh. The periodic cell is neutral, with one guest, and the sheet free-standing, with no substrate, metal film or field. Energies are static, with no zero-point or thermal terms, and with collinear spin and no spin–orbit coupling.", "search": "The learned potential PET-MAD-S 1.6 proposed the structures: it dropped the atom on up to ten spots of each face (or of one, where they're alike) and put it at 16 random places in the sheet, all within 2.5 Å of the defect's middle, and relaxed 14 ways through, of which 2 had their minima relaxed in DFT. The minima and tops given here were then relaxed in rev-vdW-DF2, with every atom free and the cell fixed, the tops by a climbing elastic band. The atom was also dropped into the widest channel in rev-vdW-DF2 itself. The path is the lowest over all those hops, which may be joined through copies by symmetry. Hops that looked far lower than the highest weren't climbed. No path was tried on which the atom stays behind in place of one of the sheet's, so a lower route may exist.", "lab_check": "The barriers are unchecked, as we found no measured one for a metal's passage through a known opening. Against related measurements, mostly on supported sheets or bulk crystals, r²SCAN+rVV10 missed two of our marks. Taking a top under the free atom's energy plus 0.3 eV as passable, it gave 4 of 5 reported outcomes (3 of them inferred with DFT's help), but not the only one that was blocked, Au at bilayer silica. For K on graphene it gave a binding 46% (0.46 eV) stronger, and a height just over 7% lower, than those on graphite, against marks of 25% and 7%. It met our marks on 6 bond lengths in graphene's holes (1.2% off on average; 4 are EXAFS fits of N-doped carbon powders) and on adatoms' sites and magnetism (5 of 6 right, but not Co's site).", "known_errors": "The search can miss a lower path or minimum. A second one, with other random starts and twice the effort, moved 5 of 58 random cases' barriers by over 0.1 eV: one down by 0.4 eV (53%), and four up by 8 to 14%. Another learned potential led DFT to a barrier over 0.1 eV lower in 2 of 27 (by 4 to 5%), and to such a deeper minimum in 1 of 28 (by 7% of its binding). Cells about twice as large moved 10 barriers by 0.05 eV on average (1.5% of their mean, but 45% of the smallest), and their binding energies by up to 7%, though the cases that depend most on the k-mesh weren't among them. In 4 cases VASP, on the same structures, differed by up to 0.02 eV in the barrier (at most 8%) and up to 0.13 eV in the binding energy (29% of that one).", "definitions": "A minimum counts if the guest has pulled none of the sheet's atoms from its place and lies within 3.3 Å of the defect's axis, or else only where no other was found. A landing is the lowest such one that an atom dropped from that side relaxed into, which can lie within the sheet, or at which the proposed paths stopped at over 2.1 Å from the middle on that side, if the way from there has the same top. A barrier is the path's top over that landing, so it leaves out the energy to get away again afterwards. The binding energy is the free atom's and the empty sheet's, less that of the deepest minimum that counts, which needn't lie on the path. A height is over the sheet's middle plane, as that lies about the atom. The solid metal is hcp Mg.", "empty_sheet": {"cell": "Nb16S30", "unstrained_lattice_constant_A": 3.332, "faces_are_alike": true, "widest_straight_channel_radius_to_the_nuclei_A": 1.89, "cell_moment_muB": {"rev-vdW-DF2": 0.0, "r²SCAN+rVV10": 1.86, "RPBE": 0.59}, "work_function_of_the_upper_face_eV": 6.1, "about": "This is the lowest form that was found from starts near the plain cut. One whose atoms have hopped to other sites could be lower.", "largest_move_as_the_opening_relaxed_A": 0.08}, "free_atom_moment_muB": {"rev-vdW-DF2": 0.0, "r²SCAN+rVV10": 0.0, "RPBE": 0.0}, "energies": {"barrier_from_above_eV": {"rev-vdW-DF2": 1.95, "r²SCAN+rVV10": 2.07, "RPBE": 1.78}, "binding_energy_eV": {"rev-vdW-DF2": 2.52, "r²SCAN+rVV10": 2.92, "RPBE": 2.19}, "top_over_the_free_atom_eV": {"rev-vdW-DF2": -0.57, "r²SCAN+rVV10": -0.85, "RPBE": -0.41}, "deepest_minimum_over_the_solid_metal_eV": {"rev-vdW-DF2": -1.15}, "top_over_the_solid_metal_eV": {"rev-vdW-DF2": 0.8}, "deepest_minimum_over_an_adatom_on_the_perfect_sheet_eV": {"rev-vdW-DF2": 0.38, "r²SCAN+rVV10": 0.12, "RPBE": 0.24}, "top_over_an_adatom_on_the_perfect_sheet_eV": {"rev-vdW-DF2": 2.32, "r²SCAN+rVV10": 2.19, "RPBE": 2.02}}, "agreement": {"barrier_from_above": "The 3 functionals span 0.29 eV (15% of rev-vdW-DF2's value), and agree on the sign.", "binding_energy": "The 3 functionals span 0.73 eV (29% of rev-vdW-DF2's value), and agree on the sign.", "top_over_the_free_atom": "The 3 functionals span 0.44 eV (77% of rev-vdW-DF2's value), and agree on the sign."}, "rates": {"about": "log₁₀ of the passages a second of an atom at the upper landing, by Arrhenius's law with an assumed, and not calculated, attempt frequency of 10¹³ per second. It leaves out getting away on the far side, and the atom's leaving by easier ways.", "at_100_C": {"rev-vdW-DF2": -13.3, "r²SCAN+rVV10": -15.0, "RPBE": -11.0, "spread_in_decades": 3.9}, "at_400_C": {"rev-vdW-DF2": -1.6, "r²SCAN+rVV10": -2.5, "RPBE": -0.3, "spread_in_decades": 2.2}}, "landing_from_above": {"height_A": 2.27, "nearest_neighbours_A": {"S": [2.54, 2.54], "Nb": [2.9, 2.92]}, "guest_hirshfeld_moment_muB": 0.0, "guest_bader_charge_e": 1.31, "largest_move_of_a_sheet_atom_A": 0.15, "cell_moment_muB": {"rev-vdW-DF2": 0.0, "r²SCAN+rVV10": 0.98, "RPBE": 0.0}, "work_function_of_the_upper_face_eV": 5.51}, "top_of_the_path": {"height_A": -0.7, "nearest_neighbours_A": {"S": [2.47], "Nb": [2.99, 3.0, 3.09]}, "guest_hirshfeld_moment_muB": 0.0, "guest_bader_charge_e": 1.37, "sheet_bonds_opened": ["Nb–S from 2.43 to 4.16 Å", "Nb–S from 2.53 to 4.64 Å"], "sheet_bonds_made": ["Nb–S from 5.35 to 2.72 Å", "Nb–S from 4.16 to 2.42 Å"], "largest_move_of_a_sheet_atom_A": 2.63, "cell_moment_muB": {"rev-vdW-DF2": 0.0, "r²SCAN+rVV10": 1.65, "RPBE": 0.0}, "work_function_of_the_upper_face_eV": 5.87, "energy_of_bending_the_sheet_alone_eV": 2.3}, "path": {"about": "From above to below, in rev-vdW-DF2, without the finer mesh. Energies count from the landing from above, and the images' include the smearing's entropy.", "steps": [{"minimum_eV": 0.0, "height_A": 2.27, "nearest_neighbours_A": {"S": [2.54, 2.54], "Nb": [2.9, 2.92]}}, {"hop": "climbed", "top_eV": 1.54, "images_height_A": [2.27, 2.23, 2.0, 1.89, 1.78, 1.63, 1.28], "images_eV": [0.0, 0.12, 0.75, 1.55, 1.37, 1.55, 1.45], "images_cell_moment_muB": [0, 0, 0, 0, 0, 0, 0], "its_dips_relaxed": [{"minimum_eV": 1.34, "height_A": 1.8, "nearest_neighbours_A": {"S": [2.47], "Nb": [3.03, 3.13, 3.2]}}]}, {"minimum_eV": 1.43, "height_A": 1.28, "nearest_neighbours_A": {"S": [2.44, 2.53], "Nb": [3.07, 3.25]}}, {"hop": "climbed", "top_eV": 2.0, "images_height_A": [1.28, 0.41, -0.7, -1.59, -1.75, -1.92, -2.03, -2.31, -2.27], "images_eV": [1.45, 1.66, 2.01, 1.96, 1.69, 1.49, 1.5, 0.75, 0.0], "images_cell_moment_muB": [0, 0, 0, 0, 0, 0, 0, 0, 0]}, {"minimum_eV": 0.0, "height_A": -2.27, "nearest_neighbours_A": {"S": [2.54, 2.54], "Nb": [2.9, 2.92]}}], "crosses_this_far_from_the_axis_A": 1.4}, "structures": {"about": "Cartesian positions in Å, from rev-vdW-DF2, of the guest and of 24 of the sheet's atoms about its way.", "cell": [[13.329, 0.0, 0.0], [-6.664, 11.543, 0.0], [0.0, 0.0, 17.0]], "empty": ["Nb -1.64 0.95 0.00", "Nb -3.34 3.89 0.00", "S -1.66 2.81 1.55", "S -1.66 2.81 -1.55", "Nb 0.00 -1.89 0.00", "S 1.60 -2.84 1.55", "S 1.60 -2.84 -1.55", "Nb 1.64 0.94 0.00", "S 3.26 0.03 1.55", "S 3.26 0.03 -1.55", "Nb -0.01 3.82 0.00", "S 1.65 2.81 1.55", "S 1.65 2.81 -1.55", "Nb 3.32 -1.92 0.00", "Nb 3.34 3.89 0.00", "Nb -5.04 0.94 0.00", "S -3.26 0.03 1.55", "S -3.26 0.03 -1.55", "S -4.98 2.88 1.55", "S -4.98 2.88 -1.55", "Nb -1.69 -4.84 0.00", "Nb -3.31 -1.91 0.00", "S -1.61 -2.84 1.55", "S -1.61 -2.84 -1.55"], "landing_from_above": ["Mg -0.84 -0.48 2.23", "Nb -1.70 1.01 -0.13", "Nb -3.29 3.82 0.00", "S -1.62 2.80 1.56", "S -1.65 2.87 -1.64", "Nb 0.02 -1.92 -0.13", "S 1.60 -2.81 1.53", "S 1.65 -2.87 -1.62", "Nb 1.60 0.92 0.02", "S 3.24 0.01 1.58", "S 3.24 0.04 -1.55", "Nb 0.00 3.82 0.01", "S 1.62 2.81 1.58", "S 1.65 2.80 -1.54", "Nb 3.30 -1.89 0.00", "Nb 3.32 3.85 0.03", "Nb -4.94 0.94 0.01", "S -3.25 0.00 1.60", "S -3.31 0.02 -1.63", "S -4.98 2.89 1.56", "S -5.01 2.89 -1.52", "Nb -1.66 -4.80 0.01", "Nb -3.32 -1.89 -0.02", "S -1.62 -2.81 1.57", "S -1.64 -2.87 -1.60"], "top_of_the_path": ["Mg -1.02 0.40 -0.88", "Nb -2.78 2.72 -1.57", "Nb -3.76 3.93 0.72", "S -1.70 2.62 0.58", "S -0.85 2.98 -2.76", "Nb 0.16 -2.14 0.20", "S 1.73 -2.97 1.77", "S 1.69 -2.99 -1.45", "Nb 1.90 0.85 0.02", "S 3.30 -0.08 1.69", "S 3.39 -0.13 -1.54", "Nb 0.15 3.85 -0.52", "S 1.47 2.79 1.39", "S 1.92 2.66 -1.69", "Nb 3.40 -2.03 0.10", "Nb 3.33 3.83 0.04", "Nb -5.08 0.86 0.22", "S -3.22 0.01 1.55", "S -3.35 0.33 -1.70", "S -5.26 2.70 2.00", "S -5.16 2.90 -1.22", "Nb -1.62 -4.81 0.11", "Nb -3.35 -1.87 0.09", "S -1.65 -2.82 1.68", "S -1.58 -2.72 -1.43"]}, "run_times": ["relaxation with rev-vdW-DF2 in our DFT code (3 atoms): 11 s on 8 vCPUs (AMD EPYC).", "starting structures, relaxed by the learned potential PET-MAD-S 1.6 (46 atoms): 42 s on 4 vCPUs (AMD EPYC).", "rev-vdW-DF2 relaxations in our DFT code, with searches for lower electronic states, 24 runs (46 to 47 atoms): 75 to 447 s each on 16 vCPUs (AMD EPYC, Intel Xeon).", "a search for resting places and paths, by the learned potential PET-MAD-S 1.6 (47 atoms): 596 s on 8 vCPUs (AMD EPYC).", "rev-vdW-DF2 climbing elastic band in our DFT code, with a search for lower electronic states at its top, 6 runs (47 atoms): 172 to 330 s each on 16 vCPUs (AMD EPYC, Intel Xeon).", "single points in our DFT code, with searches for lower electronic states, by rev-vdW-DF2, r²SCAN+rVV10, RPBE, 4 runs (1 to 47 atoms): 27 to 1,640 s each on 16 vCPUs (AMD EPYC, Intel Xeon).", "single points in our DFT code, with searches for lower electronic states, by rev-vdW-DF2 (46 atoms): 63 s on 16 vCPUs (AMD EPYC).", "rev-vdW-DF2 relaxation of the solid metal in our DFT code (2 atoms): 11 s on 8 vCPUs (Intel Xeon)."]}